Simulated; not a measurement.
{"formula": "LaInSe2", "space_group": "Amm2", "property": "spin–orbit splittings at the band edges", "method": {"name": "r²SCAN with spin–orbit coupling", "program": "dft", "known_error": "In our tests on 11 semiconductors with no atom heavier than tellurium, r²SCAN's split-off energies were typically 5% under the measured ones (in Carrier and Wei, arXiv:cond-mat/0403409), while its gaps are usually too narrow, and its spin splittings have had only one test against measurement (Sakano et al., arXiv:1205.3005)."}, "notes": ["The bands, and so the gap, were made self-consistent with spin–orbit coupling, with no atom moved.", "Coordinates of k are in the reciprocal axes of the conventional cell."], "caution": "Some of these results are doubtful; see the notes after them.", "structure": {"cell": {"a": 4.424, "b": 4.167, "c": 11.365}, "sites": [["La", "2a", 0, 0, 0], ["In", "2b", 0.5, 0, 0.2112], ["Se", "2a", 0, 0, 0.7139], ["Se", "2b", 0.5, 0, 0.4428]], "relaxed_in": "r²SCAN+rVV10", "starting_structure": "a calculated one from the Alexandria database"}, "values": {"r²SCAN_gap_without_the_coupling_eV": 0.19, "r²SCAN_gap_with_the_coupling_eV": 0.19, "valence_top_at": "near k = (0.49, 0, 1)", "conduction_bottom_at": "near k = (0, 0, 0.58)", "valence_spin_splitting_meV": 16, "valence_spin_splitting_coefficient_α_eV_Å": 0.54, "conduction_spin_splitting_meV": 0}, "ground_state": {"method": "r²SCAN+rVV10", "program": "dft", "energy_above_hull_meV_per_atom": 22, "magnetic_order": "none"}, "notes_on_the_results": {"notes": ["r²SCAN's gap with the coupling, 0.19 eV, is well under HSE06's with spin–orbit coupling, 0.32, which can make the spin splittings many times too large.", "Without the coupling, neither edge is a threefold level that lies clear of the other bands, so no split-off energy is given.", "Spins at the valence edge: the band's two branches lie 16 meV apart. The edge lies 0.015 Å⁻¹ from the zone-boundary point k = (0.5, 0, 1), where time reversal makes them meet, and 4.2 meV higher than the band there. Near that point they part by 2αk, with a linear coefficient α of 0.54 eV Å along [1 0 0], 0.32 along [0 1 0], and next to nothing at right angles to both. The spins circle round the point at right angles to k, in Rashba's pattern. Their component along any one axis makes up at most 75% of their squared length, with each direction of k weighted by its splitting squared. Rashba's pattern makes up 94% of the spins' squared length, with the same weights.", "Spins at the conduction edge: the band's two branches lie within 1 meV of each other. The edge is a valley away from the k-points at which time reversal makes them meet, so it has no linear coefficient. Of such points the band comes nearest to the edge at Γ, 41 meV higher, near which its branches part by 2αk, with α of 0.17 eV Å along [1 0 0], 0.08 along [0 1 0], and next to nothing at right angles to both.", "The remaining notes are on the crystal's structure and ground state.", "In r²SCAN+rVV10, a gap as narrow as this crystal's is often half the real one, or less."]}, "run_times": {"this_property": ["r²SCAN single point, 2 runs (4 atoms): 7 s (100 k-points) and 12 s (420 k-points) on 4 vCPUs (AMD EPYC).", "r²SCAN single point with band energies, 3 runs (4 atoms, 200 k-points): from 8 s (bands at 14 k-points) to 17 s (bands at 216 k-points) on 4 vCPUs (AMD EPYC), summing to 36 s.", "r²SCAN+SOC single point with band energies (4 atoms, 144 k-points, with a search for the band edges over many further k-points): 13 s on 16 vCPUs (AMD EPYC).", "Together these used 7.1 vCPU-minutes."]}}